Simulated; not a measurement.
{"formula": "NpSn2Cl8", "space_group": "C2/m", "property": "magnetic ground state among collinear orders", "method": {"name": "r²SCAN+rVV10", "program": "dft", "known_error": "On compounds of Ce, Yb and the actinides in our tests, it told rightly whether a magnet has a net moment or is an antiferromagnet in 29 of 41, and gave moments to 30 of 43 that have no magnetic order."}, "notes": ["The moments are spins alone, and a site's is that within a sphere whose radius is about 0.4 of its atom's shortest bond.", "The values with spin–orbit coupling rest on a further run, with no atom moved and the spins started along c. All the others leave it out. A small change in an actinide's spin doesn't show that the coupling matters little.", "A partly filled 5f shell has several states in r²SCAN, and a calculation can end in one that is up to 0.1 eV per atom above the lowest, with another gap and another ranking of the magnetic orders.", "The moments on neptunium are the spins alone, without the orbital moment, which opposes the spin and is usually as large or larger. The real moments on neptunium, and their order, may be quite different, or they may vanish.", "r²SCAN puts the filled 5f levels of neptunium too high and the empty ones too low, so the real gap may be much wider than r²SCAN's, as it was by 1.5 to 2 eV in our tests of three dioxides.", "With spin–orbit coupling a gap in r²SCAN+rVV10 is usually too narrow, so it needn't be nearer the real one than the gap without."], "caution": "Some of these results are doubtful; see the notes after them.", "structure": {"cell": {"a": 11.882, "b": 8.881, "c": 6.352, "beta": 107.87}, "sites": [["Np", "2a", 0, 0, 0], ["Sn", "4i", 0.3443, 0, 0.5659], ["Cl", "4i", 0.1245, 0, 0.7387], ["Cl", "4i", 0.4239, 0, 0.2182], ["Cl", "8j", 0.1487, 0.2003, 0.2432]], "relaxed_in": "r²SCAN+rVV10", "starting_structure": "a calculated one from the Alexandria database"}, "values": {"magnetic_order": "ferromagnetic", "kind_of_order_is_decided_in_this_method": false, "net_moment_μB_per_formula_unit": 3.0, "magnetisation_T": 0.11, "site_moments_μB": {"Np": 2.84}, "with_spin_orbit": {"sizes_of_spin_moments_μB": {"Np": 2.7}, "net_spin_moment_μB_per_formula_unit": 2.88}, "without_it_on_the_same_k_points": {"sizes_of_spin_moments_μB": {"Np": 2.84}, "net_spin_moment_μB_per_formula_unit": 3.0}, "list_of_orders": [{"order": "spins opposed in all of the Np–Np pairs at 6.35 Å and all at 7.42 Å", "energy_meV_per_magnetic_atom": -0.3}, {"order": "spins opposed in all of the Np–Np pairs at 6.35 Å and half at 7.42 Å", "energy_meV_per_magnetic_atom": -0.3}, {"order": "spins opposed in all of the Np–Np pairs at 6.35 Å and none at 7.42 Å", "energy_meV_per_magnetic_atom": -0.3}, {"order": "spins opposed in none of the Np–Np pairs at 6.35 Å and half at 7.42 Å", "energy_meV_per_magnetic_atom": -0.1}, {"order": "parallel spins", "energy_meV_per_magnetic_atom": 0}]}, "ground_state": {"method": "r²SCAN+rVV10", "program": "dft", "energy_above_hull_meV_per_atom": 61}, "notes_on_the_results": {"notes": ["By their coarse meshes of k-points, the list's energies can be several meV off.", "The lowest orders that were compared lie within 1 meV per magnetic atom of each other, so in this method the crystal would order only below about 10 K, if at all, unless other pairs of spins couple more strongly.", "The magnetic order is undecided, since the lowest states are too close to rank with confidence. One of them has opposed spins and no net moment, and the values are for another.", "This is the lowest state found from seven collinear starts. The list's distances and energies, per Np, are from rougher runs with fewer k-points, on the structure relaxed from parallel spins. With the full k-points, and relaxed only where that promised a gain, the best other state lies within 0.1 meV per Np of it. The gap depends on the order: in r²SCAN+rVV10 and on the same k-points, another state, with opposed spins and no net moment, has a gap that is 0.06 eV wider. In the rougher runs, an opposed order at 0.0 meV per Np has a gap in r²SCAN+rVV10 that is 0.13 eV wider than parallel spins'. The list leaves out further states, from 0.0 up."]}}